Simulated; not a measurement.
{"subject": "GaAlAs₂ with Mg on 12.5% of the Ga sites (1.4×10²¹ cm⁻³)", "series": ["Dopants on 12.5% of the Ga sites of GaAlAs₂ (1.4×10²¹ cm⁻³)", "Mg on Ga in GaAlAs₂"], "host": {"name": "GaAlAs₂", "space_group": "P-4m2", "conventional_vectors_ang": {"a": [0.0, -4.014, 0.0], "b": [4.014, 0.0, 0.0], "c": [0.0, 0.0, 5.669]}, "about": "Its lattice was relaxed beforehand in our DFT code, with r²SCAN. It's an ordered model of an alloy whose real crystals are usually disordered.", "conduction_edge_at": "R", "valence_edge_at": "Γ"}, "cell": {"about": "One neutral dopant in a periodic cell with the undoped lattice, so the dopants form an ordered array, all of them substitutional, with no pairs, clusters or compensating defects. It doesn't show whether so much can be dissolved, or how much of it would be active in a real sample. In particular, one neutral dopant can't form a negative DX centre by taking another's electron.", "formula": "Ga7Al8As16Mg", "nearest_dopants_apart_ang": 9.8, "vectors_ang": [[0.0, 8.028, 5.669], [8.028, 0.0, -5.669], [-8.028, 0.0, -5.669]]}, "structure": {"method": "r²SCAN in VASP 6.6.1 (our patched build), on a k-mesh of 3×3×3, through Γ, with our own optimiser. PBEsol first relaxed 6 starts with no symmetry in a cell of 64 atoms: the dopant on its site, with its neighbours moved out or in, with a bond broken in either of two ways, and shaken. r²SCAN then relaxed the lowest few there, each with the symmetry that it nearly had, and the best once more with no symmetry and a bond stretched. The lowest, and up to three others that might be lower at this concentration, were then relaxed in this cell. A form with less symmetry is taken only if it's lower by about 0.03 eV. In r²SCAN, a dopant whose valence differs from the replaced atom's began with a moment, and unless one is given lost it, or was lower without it. A hybrid's own relaxation, which wasn't run, might trap a carrier that this leaves free.", "site": "Ga site, beside 4 As", "point_group": "-42m", "keeps_the_site's_symmetry": true, "dopant's_move_ang": 0.0, "bonds_ang": ["As 2.551", "As 2.551", "As 2.551", "As 2.551"], "the_replaced_atom's_bonds_ang": ["As 2.460", "As 2.460", "As 2.460", "As 2.460"], "atoms_near_the_dopant_ang": ["Mg 0.000 0.000 0.000", "As 0.000 2.082 1.473", "As -2.082 0.000 -1.473", "As 2.082 0.000 -1.473", "As 0.000 -2.082 1.473", "Al 1.997 2.032 2.844", "Al -2.032 1.997 -2.844", "Al 2.032 1.997 -2.844", "Al -1.997 2.032 2.844", "Al -2.032 -1.997 -2.844", "Al 2.032 -1.997 -2.844", "Al -1.997 -2.032 2.844", "Al 1.997 -2.032 2.844", "Ga 4.031 0.000 -0.024", "Ga -4.031 0.000 -0.024", "Ga 0.000 4.031 0.024", "Ga 0.000 -4.031 0.024"]}, "lattice_strain": {"method": "r²SCAN in VASP 6.6.1 (our patched build): the doped cell's stress, less the undoped cell's and corrected for the plane waves' cutoff and the forces left on its atoms, over the host's stiffness. This is the strain that would free the cell, to first order, averaged over the dopant's orientations. It includes the free carriers' own effect. The bands below are at the undoped lattice, and the gap's further change is the undoped host's under this strain, in r²SCAN.", "known_error": "Against measured lattices, for 17 dopants in Si, Ge, diamond, GaAs, GaSb and two oxides, the median error in the strain over the dopants' density was 0.25 Å³, or 9%, with every sign right, which passed our check. In those oxides, Nb's in SrTiO₃ was 1% too large, and Sn's in In₂O₃ 37% too small. It has no layered host.", "mean_linear_strain_percent": 0.316, "by_axis_percent": {"across c": 0.317, "along c": 0.315}, "linear_strain_over_the_dopants'_density_ang3": 2.31, "gap's_further_change_eV": -0.031}, "bands": {"method": "Each method is a self-consistent run in VASP 6.6.1 (our patched build) on the structure above, with a Gaussian smearing of 0.08 eV and no spin–orbit coupling. Our own script unfolds its orbitals by projecting them on the host's Bloch states. A doped cell's band edge is where most of the weight of the host's edge state has gone, so the dopant's own states may lie in the gap beyond it. Where the dopant splits degenerate states, an edge or valley is the mean of those that fold onto one k-point of the cell. Changes are from the same cell with no dopant, and an edge's own shift is against the mean potential at the cores of the host's atoms beyond the dopant's neighbours. A share on an atom is that of the weight within all the atoms' spheres. Carriers count as free where over half of their orbital (or 35%, if that gives a whole number of them) lies on the host's few states nearest the edge, or nearly all on its nearest dozen, and the edge itself holds some. Two filled orbitals that share one such state evenly count as one. The plane waves reach 430 eV, with the PAW files Al_GW, As_GW, Ga_d_GW and Mg_GW. The undoped host's Fermi surface for that many carriers comes from fine k-meshes of its primitive cell, in the same method, at 0 K, and gives the rigid bands' values. The unfolded band's shift and slope at 4 pairs of k-points then give the values with the dopant, and those with the same carriers in a uniform background in its place. Those points lie away from the array's Bragg planes, on HSE06's surface for the nearest of 0.5, 1, 2 or 3 carriers in the cell. An ordered array also slows an orbital just by mixing in the host's states that it folds nearby, as a random alloy wouldn't. So the slope is divided by that which the same mixture of up to 14 of the nearest would have in the rigid bands. The Fermi level and the edges keep the array's repulsion between those states, except among nearly level ones, whose mean is taken. The optical mass is ne²/ε₀ωp², with ωp unscreened, so a measured plasma edge lies lower by about √ε∞. It has no enhancement by phonons. None of these functionals has the carriers' dynamical screening, which narrows a real doped crystal's gap, and only the hybrid has part of their exchange. The absorption edge is the lowest vertical transition that the carriers don't block, whether or not it's allowed, with no excitons or band tails. The band that holds no carriers is taken to shift as its edge does. The array folds host states near the valence edge onto each other, and the dopant's self-consistent potential mixes them. The scattering potential is the root-mean-square matrix element between those that first become nearly level, about 0.23 eV from the edge and 0.78 Å⁻¹ apart, times the cell's volume. Where a second band is nearly level at the same wavevector, the mean includes the element with it too, which may be zero by symmetry. In the Born approximation the rate of scattering between them goes as its square. It isn't a mobility, and says nothing of scattering between other states. It's left out where the dopant mixes them strongly with further levels.", "known_error": "The masses missed our check against measured plasma energies: for 10 pairs of host and dopant, HSE06's median error was 32%, and the meta-GGAs' 19 to 34%. In HSE06, Mo in In₂O₃ got no mass, and counts as a miss. P in Ge was within 1%, Sn in In₂O₃ about 10% too light, C in GaAs 45% too heavy, and Nb in SrTiO₃ 65% too light. Two labs' masses for Al in ZnO themselves differ by a factor of 1.8. The rise of the absorption edge, or of the Fermi level over the valence edge, missed our check: for 10 donors in oxides and GaN, HSE06's was always above the measured one, by a median of 0.24 eV, or 82%, and the meta-GGAs' by 0.23 to 0.29 eV. It had the right order in 39 of the 41 pairs of one lab's samples that differ by over 0.05 eV. The gap's narrowing by carriers missed our check: for Si in β-Ga₂O₃ and Zn in GaAs, HSE06 gave only about 12% of that inferred from measurements, and the meta-GGAs about 5%. In our tests on F in ZnO and Al in Si, a cutoff of 620 eV with finer grids moved the meta-GGAs' change of gap, Fermi level and mass by at most 1%. For Al in 54 atoms of Si, a finer k-mesh moved HSE06's by 3%, 1% and under 1%. The array's shape matters. For 147 dopants in two shapes of cell, scaled to one concentration, r²SCAN's change of gap differed by a median of 0.012 eV (28% of it), and for one in ten by over 0.04 eV, or more than its own size. Between two shapes of cell, for 120 donors and acceptors in r²SCAN, the dopant's effect on the Fermi level differed by a median of 0.006 eV (2% of its depth), and for one in ten by over 0.04 eV (9%). Its effect on the mass differed by under 4% of the mass for nine in ten.", "HSE06, a screened hybrid": {"k_mesh": "2×2×2, shifted off Γ", "spin": "It was run without spin.", "outcome": "Each dopant gives 1 free hole to the host's valence band, or 1.4×10²¹ cm⁻³.", "undoped_gap_eV": 1.824, "gap_change_eV": 0.122, "conduction_edge": {"shift_eV": 0.21, "weight_kept_percent": 87, "on_the_dopant_percent": 0.9, "split_between": [{"shift_eV": 0.041, "weight_percent": 49}, {"shift_eV": 0.433, "weight_percent": 38}]}, "valence_edge": {"shift_eV": 0.088, "weight_kept_percent": 97, "on_the_dopant_percent": 0.8}, "next_valleys": [{"band": "conduction", "at": "Γ", "from_the_edge_when_undoped_eV": 0.049, "change_eV": 0.02}, {"band": "conduction", "at": "0.94 of the way from Γ to M", "from_the_edge_when_undoped_eV": 0.254, "change_eV": -0.102}], "free_holes": {"with_the_dopant": {"fermi_level_below_the_valence_edge_eV": 0.26, "fermi_level_below_the_conduction_edge_eV": 2.206, "optical_mass_in_electron_masses": 0.529, "unscreened_plasma_energy_eV": 1.89}, "undoped_in_a_uniform_background": {"gap_change_eV": -0.009, "fermi_level_below_the_valence_edge_eV": 0.297, "absorption_edge's_rise_eV": 0.36, "optical_mass_in_electron_masses": 0.491, "unscreened_plasma_energy_eV": 1.96}, "undoped_with_rigid_bands": {"fermi_level_below_the_valence_edge_eV": 0.292, "absorption_edge's_rise_eV": 0.373, "optical_mass_in_electron_masses": 0.491, "optical_mass_by_axis": {"across c": 0.491, "along c": 0.49}, "unscreened_plasma_energy_eV": 1.96, "states_at_the_fermi_level_per_eV_cm3": 7.4e+21}}, "band_at_the_fermi_surface": {"slope_over_the_undoped_band's": 0.93, "at_each_pair_of_k_points": [0.93, 0.93, 0.93, 0.93], "with_only_the_seven_nearest_put_down_to_the_array": 0.92, "with_the_array's_own_slowing": 0.88, "weight_kept_percent": 85, "on_the_dopant_percent": 1.3, "mostly_in_its_shell": "p", "on_the_replaced_atom_when_undoped_percent": 1.9}, "scattering_potential_for_holes_eV_ang3": 51.0, "notes": ["It's given no absorption edge with the dopant, since the conduction band wasn't followed at that transition's k-point."]}, "r²SCAN, a meta-GGA": {"k_mesh": "6×6×6, shifted off Γ", "spin": "It was run without spin.", "outcome": "Each dopant gives 1 free hole to the host's valence band, or 1.4×10²¹ cm⁻³.", "undoped_gap_eV": 1.448, "gap_change_eV": 0.141, "conduction_edge": {"shift_eV": 0.223, "weight_kept_percent": 86, "on_the_dopant_percent": 0.7, "split_between": [{"shift_eV": 0.058, "weight_percent": 49}, {"shift_eV": 0.446, "weight_percent": 37}]}, "valence_edge": {"shift_eV": 0.082, "weight_kept_percent": 96, "on_the_dopant_percent": 0.8}, "next_valleys": [{"band": "conduction", "at": "Γ", "from_the_edge_when_undoped_eV": 0.074, "change_eV": 0.026}, {"band": "conduction", "at": "0.94 of the way from Γ to M", "from_the_edge_when_undoped_eV": 0.303, "change_eV": -0.096}], "free_holes": {"with_the_dopant": {"fermi_level_below_the_valence_edge_eV": 0.249, "fermi_level_below_the_conduction_edge_eV": 1.838, "optical_mass_in_electron_masses": 0.556, "unscreened_plasma_energy_eV": 1.84}, "undoped_in_a_uniform_background": {"gap_change_eV": 0.026, "fermi_level_below_the_valence_edge_eV": 0.285, "absorption_edge's_rise_eV": 0.4, "optical_mass_in_electron_masses": 0.511, "unscreened_plasma_energy_eV": 1.92}, "undoped_with_rigid_bands": {"fermi_level_below_the_valence_edge_eV": 0.287, "absorption_edge's_rise_eV": 0.383, "optical_mass_in_electron_masses": 0.506, "optical_mass_by_axis": {"across c": 0.506, "along c": 0.507}, "unscreened_plasma_energy_eV": 1.93, "states_at_the_fermi_level_per_eV_cm3": 7.6e+21}, "rigid_bands'_change_with_spin_orbit_coupling": {"fermi_level's_depth_eV": 0.094, "optical_mass_percent": 19}}, "band_at_the_fermi_surface": {"slope_over_the_undoped_band's": 0.91, "at_each_pair_of_k_points": [0.9, 0.91, 0.91, 0.91], "with_only_the_seven_nearest_put_down_to_the_array": 0.9, "with_the_array's_own_slowing": 0.86, "weight_kept_percent": 83, "on_the_dopant_percent": 1.3, "mostly_in_its_shell": "p", "on_the_replaced_atom_when_undoped_percent": 1.9}, "scattering_potential_for_holes_eV_ang3": 52.0, "notes": ["It's given no absorption edge with the dopant, since the conduction band wasn't followed at that transition's k-point."]}, "TASK, a meta-GGA made for band gaps": {"k_mesh": "6×6×6, shifted off Γ", "spin": "It was run without spin.", "outcome": "Each dopant gives 1 free hole to the host's valence band, or 1.4×10²¹ cm⁻³.", "undoped_gap_eV": 1.993, "gap_change_eV": 0.15, "conduction_edge": {"shift_eV": 0.235, "weight_kept_percent": 85, "on_the_dopant_percent": 0.4, "split_between": [{"shift_eV": 0.063, "weight_percent": 49}, {"shift_eV": 0.476, "weight_percent": 35}]}, "valence_edge": {"shift_eV": 0.084, "weight_kept_percent": 96, "on_the_dopant_percent": 0.7}, "next_valleys": [{"band": "conduction", "at": "Γ", "from_the_edge_when_undoped_eV": 0.159, "change_eV": 0.032}, {"band": "conduction", "at": "0.94 of the way from Γ to M", "from_the_edge_when_undoped_eV": 0.352, "change_eV": -0.098}], "free_holes": {"with_the_dopant": {"fermi_level_below_the_valence_edge_eV": 0.255, "fermi_level_below_the_conduction_edge_eV": 2.399, "optical_mass_in_electron_masses": 0.553, "unscreened_plasma_energy_eV": 1.85}, "undoped_in_a_uniform_background": {"gap_change_eV": 0.029, "fermi_level_below_the_valence_edge_eV": 0.294, "optical_mass_in_electron_masses": 0.503, "unscreened_plasma_energy_eV": 1.94}, "undoped_with_rigid_bands": {"fermi_level_below_the_valence_edge_eV": 0.296, "optical_mass_in_electron_masses": 0.499, "optical_mass_by_axis": {"across c": 0.499, "along c": 0.499}, "unscreened_plasma_energy_eV": 1.94, "states_at_the_fermi_level_per_eV_cm3": 7.4e+21}}, "band_at_the_fermi_surface": {"slope_over_the_undoped_band's": 0.9, "at_each_pair_of_k_points": [0.9, 0.9, 0.91, 0.9], "with_only_the_seven_nearest_put_down_to_the_array": 0.89, "with_the_array's_own_slowing": 0.85, "weight_kept_percent": 84, "on_the_dopant_percent": 1.1, "mostly_in_its_shell": "p", "on_the_replaced_atom_when_undoped_percent": 1.8}, "scattering_potential_for_holes_eV_ang3": 53.0}, "LAK, a meta-GGA made for gaps and bonding": {"k_mesh": "6×6×6, shifted off Γ", "spin": "It was run without spin.", "outcome": "Each dopant gives 1 free hole to the host's valence band, or 1.4×10²¹ cm⁻³.", "undoped_gap_eV": 1.808, "gap_change_eV": 0.122, "conduction_edge": {"shift_eV": 0.213, "weight_kept_percent": 85, "on_the_dopant_percent": 0.6, "split_between": [{"shift_eV": 0.059, "weight_percent": 49}, {"shift_eV": 0.423, "weight_percent": 36}]}, "valence_edge": {"shift_eV": 0.091, "weight_kept_percent": 96, "on_the_dopant_percent": 0.9}, "next_valleys": [{"band": "conduction", "at": "Γ", "from_the_edge_when_undoped_eV": 0.142, "change_eV": 0.037}, {"band": "conduction", "at": "0.94 of the way from Γ to M", "from_the_edge_when_undoped_eV": 0.247, "change_eV": -0.081}], "free_holes": {"with_the_dopant": {"fermi_level_below_the_valence_edge_eV": 0.247, "fermi_level_below_the_conduction_edge_eV": 2.177, "optical_mass_in_electron_masses": 0.574, "unscreened_plasma_energy_eV": 1.81}, "undoped_in_a_uniform_background": {"gap_change_eV": 0.018, "fermi_level_below_the_valence_edge_eV": 0.284, "absorption_edge's_rise_eV": 0.333, "optical_mass_in_electron_masses": 0.526, "unscreened_plasma_energy_eV": 1.89}, "undoped_with_rigid_bands": {"fermi_level_below_the_valence_edge_eV": 0.285, "absorption_edge's_rise_eV": 0.323, "optical_mass_in_electron_masses": 0.522, "optical_mass_by_axis": {"across c": 0.521, "along c": 0.524}, "unscreened_plasma_energy_eV": 1.9, "states_at_the_fermi_level_per_eV_cm3": 7.7e+21}}, "band_at_the_fermi_surface": {"slope_over_the_undoped_band's": 0.91, "at_each_pair_of_k_points": [0.91, 0.91, 0.91, 0.91], "with_only_the_seven_nearest_put_down_to_the_array": 0.9, "with_the_array's_own_slowing": 0.85, "weight_kept_percent": 83, "on_the_dopant_percent": 1.4, "mostly_in_its_shell": "p", "on_the_replaced_atom_when_undoped_percent": 2.0}, "scattering_potential_for_holes_eV_ang3": 53.0, "notes": ["It's given no absorption edge with the dopant, since the conduction band wasn't followed at that transition's k-point."]}, "agreement": "The methods agree on the number of free carriers. At the undoped lattice the gap widens in HSE06, r²SCAN, TASK and LAK. Against the rigid bands', the optical mass changes by no more than 8% in HSE06, and rises in r²SCAN, TASK and LAK. That difference may be due to the correction for the array, rather than to the functionals."}, "run_times": ["PBEsol relaxation of a doped cell in VASP, 6 runs (64 atoms): 205 to 297 s each on 8 vCPUs (AMD EPYC).", "r²SCAN relaxation of a doped cell in VASP, 2 runs (64 atoms): 2,358 to 2,945 s each on 32 vCPUs (AMD EPYC).", "r²SCAN relaxation of a doped cell in VASP (32 atoms): 489 s on 16 vCPUs (Intel Xeon).", "r²SCAN bands of the doped cell in VASP (32 atoms): 445 s on 32 vCPUs (AMD EPYC).", "r²SCAN stress of the doped cell in VASP (32 atoms): 1,385 s on 16 vCPUs (AMD EPYC).", "r²SCAN stress of the undoped cell in VASP (32 atoms): 920 s on 16 vCPUs (AMD EPYC).", "r²SCAN bands of the undoped cell in VASP (32 atoms): 423 s on 32 vCPUs (AMD EPYC).", "r²SCAN bands of the undoped cell with carriers in a uniform background in VASP (32 atoms): 539 s on 32 vCPUs (Intel Xeon).", "TASK bands of the doped cell in VASP (32 atoms): 471 s on 32 vCPUs (Intel Xeon).", "TASK bands of the undoped cell in VASP (32 atoms): 413 s on 32 vCPUs (Intel Xeon).", "TASK bands of the undoped cell with carriers in a uniform background in VASP (32 atoms): 484 s on 32 vCPUs (AMD EPYC).", "LAK bands of the doped cell in VASP (32 atoms): 343 s on 32 vCPUs (AMD EPYC).", "LAK bands of the undoped cell in VASP (32 atoms): 290 s on 32 vCPUs (AMD EPYC).", "LAK bands of the undoped cell with carriers in a uniform background in VASP (32 atoms): 633 s on 32 vCPUs (Intel Xeon).", "HSE06 bands of the doped cell in VASP (32 atoms): 1,110 s on 32 vCPUs (AMD EPYC).", "HSE06 bands of the undoped cell in VASP (32 atoms): 1,103 s on 32 vCPUs (AMD EPYC).", "HSE06 bands of the undoped cell with carriers in a uniform background in VASP (32 atoms): 1,282 s on 32 vCPUs (AMD EPYC)."]}